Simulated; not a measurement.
{"formula": "Cs2ZnSn3Se8", "space_group": "P2_12_12_1", "property": "electric field gradients and quadrupole couplings", "method": {"name": "r²SCAN+rVV10", "program": "dft", "known_error": "In our tests on 74 crystals, 83 quadrupole couplings of various elements lay typically 10% from the measured ones, and within 25% four times in five, though small ones can be far off."}, "notes": ["The gradients are for atoms at rest. Vzz is the tensor's principal value of largest size. A coupling is the size of eQVzz/h, for the isotope's tabulated quadrupole moment Q (Stone, IAEA, INDC(NDS)-0833, 2021). A site's number counts its element's sites in the structure's order.", "Spin–orbit coupling is left out, which can move the gradients at and beside Sn. In our tests it moved some heavy elements' by next to nothing, and Bi's in Bi₂Se₃ by over half.", "The remaining notes are on the crystal's structure and ground state.", "The gap in r²SCAN+rVV10 is typically 20 to 30% too narrow, by our tests."], "caution": "Some of these results are doubtful; see the notes after them.", "values": {"sites": {"Cs1": {"Vzz_1e21_V_per_m2": 5.89, "asymmetry": 0.4, "isotope": "133Cs", "quadrupole_coupling_size_MHz": 0.488, "highest_NQR_line_MHz": 0.103}, "Cs2": {"Vzz_1e21_V_per_m2": -5.92, "asymmetry": 0.57, "isotope": "133Cs", "quadrupole_coupling_size_MHz": 0.491, "highest_NQR_line_MHz": 0.102}, "Zn": {"Vzz_1e21_V_per_m2": 1.02, "asymmetry": 0.15, "Vzz_axis": "at 39° to its shortest bond (to Se)", "isotope": "67Zn", "quadrupole_coupling_size_MHz": 3.0, "highest_NQR_line_MHz": 0.897}, "Sn1": {"Vzz_1e21_V_per_m2": -7.62, "asymmetry": 0.82}, "Sn2": {"Vzz_1e21_V_per_m2": -8.14, "asymmetry": 0.57}, "Sn3": {"Vzz_1e21_V_per_m2": -9.88, "asymmetry": 0.91}, "Se1": {"Vzz_1e21_V_per_m2": -34.6, "asymmetry": 0.32}, "Se2": {"Vzz_1e21_V_per_m2": -35.1, "asymmetry": 0.3}, "Se3": {"Vzz_1e21_V_per_m2": 34.6, "asymmetry": 0.56}, "Se4": {"Vzz_1e21_V_per_m2": 33.6, "asymmetry": 0.61}, "Se5": {"Vzz_1e21_V_per_m2": 32.4, "asymmetry": 0.53}, "Se6": {"Vzz_1e21_V_per_m2": -34.7, "asymmetry": 0.37}, "Se7": {"Vzz_1e21_V_per_m2": -31.4, "asymmetry": 0.44}, "Se8": {"Vzz_1e21_V_per_m2": 33.3, "asymmetry": 0.66}}}, "structure": {"cell": {"a": 7.833, "b": 12.569, "c": 18.417}, "sites": [["Cs", "4a", 0.2215, 0.1821, 0.1565], ["Cs", "4a", 0.2492, 0.1228, 0.5523], ["Zn", "4a", 0.0129, 1.0004, 0.3454], ["Sn", "4a", 0.002, 0.4875, 0.651], ["Sn", "4a", 0.224, 0.429, 0.9853], ["Sn", "4a", 0.2419, 0.4444, 0.3201], ["Se", "4a", 0.0085, 0.121, 0.9564], ["Se", "4a", 0.012, 0.1213, 0.7421], ["Se", "4a", 0.0341, 0.8904, 0.2342], ["Se", "4a", 0.0405, 0.8777, 0.4496], ["Se", "4a", 0.232, 0.622, 0.1564], ["Se", "4a", 0.2292, 0.3577, 0.8545], ["Se", "4a", 0.2397, 0.6273, 0.9516], ["Se", "4a", 0.2469, 0.1319, 0.3507]], "relaxed_in": "r²SCAN+rVV10", "starting_structure": "a measured one from the Crystallography Open Database"}, "ground_state": {"method": "r²SCAN+rVV10", "program": "dft", "energy_above_hull_meV_per_atom": 0, "magnetic_order": "none"}, "notes_on_the_results": {"notes": ["Where the asymmetry is near 1, Vzz's sign and axis say little."]}, "run_times": {"this_property": ["r²SCAN+rVV10 single point with electric field gradients (56 atoms, 24 k-points): 3.2 min on 16 vCPUs (Intel Xeon)."]}}